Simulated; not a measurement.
{"formula": "Y5AuZn2", "space_group": "I4/mcm", "property": "optical response and colour of a metal", "method": {"name": "r²SCAN", "program": "dft", "known_error": "In our tests on 21 metals, its reflectance near 633 nm missed the measured one by 4 percentage points in the median, but by 19 to 28 in copper, TiN and AuAl₂, and in an earlier test by 38 in VN."}, "notes": ["The spectrum is that of independent particles, without local fields or spin–orbit coupling. The free electrons' damping isn't calculated, but taken as 0.1 eV. The transitions between bands are smeared by 0.1 eV, and their lifetimes, which would smooth peaks and dips, are left out.", "A reflectance is a flat surface's at normal incidence, and the colour is that of its mirror reflection in daylight. They and ε are means over polarisations. The film is free-standing and has that mean ε, and the sunlight is AM1.5G. The sphere is far smaller than the wavelength, and a value for a range is a mean over photon energy.", "The lowest plasmon is taken as the first energy at which ε₁ rises through zero with an ε₂ under 2, or under 5 if that zero is sharp. The strongest peak of energy loss can lie far higher. Over 8 eV ε₁ often grazes zero, so the plasmon can be many eV wide, and another zero could have counted. Its energy hasn't been tested against measurement."], "values": {"unscreened_plasma_energy_of_free_electrons_eV": 1.95, "least_unscreened_plasma_energy_over_polarisations_eV": 1.5, "polarisation_of_plasmon_and_onset": "across c", "lowest_plasmon_eV": 12.78, "interband_onset_eV": null, "reflectance_percent": {"450 nm": 50, "550 nm": 58, "633 nm": 63, "650 nm": 66}, "permittivity_at_633_nm": {"ε1": -8.8, "ε2": 12}, "interband_ε2": {"0.5 eV": 89, "0.75 eV": 51, "1 eV": 41, "1.25 eV": 36, "1.5 eV": 27, "2 eV": 12, "3 eV": 6.3, "5 eV": 6.4}, "plasmonic_quality_−ε1/ε2_at_633_nm": 0.74, "colour_CIELAB": {"L*": 81, "a*": 1, "b*": 8, "C*": 8}, "sunlight_absorbed_by_an_opaque_piece_percent": 38, "daylight_through_a_10_nm_film_percent": 38, "width_of_hyperbolic_range_eV": 0.0, "absorption_of_a_small_sphere_in_water_um2_per_um3": {"400 to 700 nm": 30, "700 to 1350 nm": 4.4}, "mean_interband_ε2_from_800_to_2500_nm": 46}, "structure": {"cell": {"a": 7.31, "c": 15.337}, "sites": [["Y", "4c", 0, 0, 0], ["Y", "16l", 0.171, 0.671, 0.1505], ["Au", "4a", 0, 0, 0.25], ["Zn", "8h", 0.3798, 0.8798, 0]], "relaxed_in": "r²SCAN", "starting_structure": "a calculated one from the Alexandria database"}, "ground_state": {"method": "r²SCAN", "program": "dft", "energy_above_hull_meV_per_atom": 47, "magnetic_order": "none"}, "notes_on_the_results": {"notes": ["The free electrons' plasma energy is 1.95 eV (2.1 across c and 1.5 along c). The plasmon is given for light polarised across c, where the crystal conducts best. That polarisation's ε₁ first rises through zero at 0.32 eV, but with an ε₂ of 138 that is too damped to count as a plasmon. The lowest zero that is sharp, or has little loss, is the plasmon at 12.78 eV.", "Up to 8 eV, the mean ε₂ of the transitions between bands has a local peak of 7.3 at 5.3 eV. For light polarised across c, the ε₂ of the transitions between bands is already over 1 at 0.3 eV, the lowest energy that is looked at, so no onset is given. A clear window, in which it stays under 1 just above the plasmon, is looked for only where the plasmon lies under 5 eV.", "At 633 nm, by axis, ε is −11 + 12i across c and −5.0 + 11i along c. Depending on the polarisation, it reflects 68% across c and 55% along c, a contrast of 12 points by the unrounded values.", "Between 0.5 and 5 eV, a small sphere of it in water absorbs with its most prominent peak at 3.16 eV, where its cross-section for each volume is 57 μm² per μm³ and ε is −2.5 + 4.9i for the polarisation that absorbs most. The sphere's plasmon needs ε₁ near −3.5 and a small ε₂.", "From 0.50 eV to 1.27 eV, ε₁ is negative for one polarisation and positive for another, and that is the widest of several such stretches. But to count as hyperbolic it has to be larger in size than ε₂ in both, and no such range is 0.05 eV wide. Within that stretch it comes nearest at 1.10 eV, where ε is −14 + 43i across c and 12 + 36i along c."]}, "run_times": {"this_property": ["r²SCAN single point with independent-particle optics (16 atoms, 147 k-points, 263 bands, k·p interpolation between the k-points): 2.6 min on 4 vCPUs (AMD EPYC)."]}}